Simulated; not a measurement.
{"formula": "Ba3TmRu2O9", "space_group": "P6_3/mmc", "property": "band gap and magnetic moments under pressure", "method": {"name": "r²SCAN, from cells of slightly less and more volume with the shape and atoms relaxed, at 0 K", "program": "our DFT code", "known_error": "In our tests of r²SCAN on nine mostly stiff crystals without moments, the gap's dE/d ln V was on average 1.0 eV from the measured one and its dE/dP 7 meV per GPa, though a soft crystal's error per GPa can be many times that, and those tests say nothing of a magnet's slopes; none of those tests used our PAW files with 4f in the core."}, "notes": ["With 4f held in the core, the band edges are those of the other electrons, and the real crystal may have a 4f level between them.", "The remaining notes are on the crystal's structure and ground state.", "Tm is calculated as trivalent, with its 4f electrons held in the core, so their moment and levels are left out. Its PAW file is pslibrary's, regenerated with an added f projector that was set by agreement with VASP.", "Tm's empty 4f level may really lie below the conduction band, and narrow the gap.", "r²SCAN can choose the wrong magnetic order, or give one to a crystal that really has none."], "caution": "Some of these results are doubtful; see the notes after them.", "structure": {"cell": {"a": 5.886, "c": 14.348}, "sites": [["Ba", "2b", 0, 0, 0.25], ["Ba", "4f", "1/3", "2/3", 0.096], ["Tm", "2a", 0, 0, 0], ["Ru", "4f", "1/3", "2/3", 0.6609], ["O", "6h", 0.5111, 0.0222, 0.25], ["O", "12k", 0.1746, 0.3492, 0.5872]], "relaxed_in": "r²SCAN", "starting_structure": "a measured one from the Crystallography Open Database"}, "values": {"gap_slope_with_pressure_meV_per_GPa": 16.1, "gap_slope_with_log_volume_eV": -2.17, "least_direct_gap_slope_with_log_volume_eV": null, "log_moment_slope_with_log_volume": 0.14, "hydrostatic_bulk_modulus_GPa": 135}, "ground_state": {"method": "r²SCAN", "program": "our DFT code", "energy_above_hull_meV_per_atom": 0, "band_gap_eV": 0.65, "magnetic_order_without_4f_moments": "antiferromagnetic"}, "notes_on_the_results": {"notes": ["With 2% less and more volume (steps of 0.02 in ln V), and the shape and atoms relaxed, in the same magnetic order, the pressure changes by +2.82 and −2.58 GPa, which is a bulk modulus of 135 GPa. Each 1% of volume changes a by 0.35% and c by 0.29%.", "The r²SCAN gap changes by +44 meV when squeezed and by −43 meV when stretched, so dE/d ln V is −2.17 eV and dE/dP is 16.1 meV per GPa.", "The least direct gap changes by +5 meV when squeezed and by −47 meV when stretched. Those make no single slope. The squeezed side alone gives a dE/d ln V of −0.27 eV and the stretched side −2.33, and neither counts as a result.", "The integral of the spin density's size, which is 0.34 μB per atom, changes by −0.29% when squeezed and by +0.28% when stretched, so d ln m/d ln V is 0.14.", "The remaining notes are on the crystal's structure and ground state.", "Without a U, the gap in r²SCAN of a compound with moments on an open d shell can be several times too narrow.", "The ground state leaves out spin–orbit coupling, which is strong on Ru, and can change or remove the moments, and with them the order and any gap."]}, "run_times": {"this_property": ["Our DFT code, r²SCAN relaxation in a fixed cell, 5 runs (30 atoms, 147 k-points, spin-polarised): from 36 s (1 step) to 65 s (5 steps) on 16 vCPUs (AMD EPYC), summing to 4.0 min.", "Our DFT code, r²SCAN single point with band energies, 3 runs (30 atoms, 147 k-points, bands at 23 k-points, spin-polarised): 35 to 44 s each on 16 vCPUs, summing to 2.0 min.", "Together these used 97 vCPU-minutes."]}}